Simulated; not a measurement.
{"formula": "PrSbTe", "space_group": "P4/nmm", "property": "band gap", "method": {"name": "HSE06, without phonons or spin–orbit coupling", "program": "our DFT code", "known_error": "In our tests HSE06 closed several narrow gaps, of up to 0.3 eV, and an optical one of 0.75 eV. A zero can also be false where the real crystal has a lower symmetry."}, "notes": ["The calculation keeps the crystal's symmetry, so it could miss a gap that needs orbitals or charges to order, or atoms to pair.", "The remaining notes are on the crystal's structure and ground state.", "Pr is calculated as trivalent, with its 4f electrons held in the core, so their moment and levels are left out. Its PAW file is pslibrary's, regenerated with an added f projector that was set by agreement with VASP.", "The ground state's values with spin–orbit coupling are our DFT code's without it, plus the changes that VASP finds in r²SCAN, since our DFT code can't add it with our PAW files that hold 4f electrons in the core."], "caution": "Some of these results are doubtful; see the notes after them.", "values": {"band_gap_eV": 0.0}, "structure": {"origin_choice": 2, "cell": {"a": 4.341, "c": 9.627}, "sites": [["Pr", "2c", 0.25, 0.25, 0.2758], ["Sb", "2a", 0.75, 0.25, 0], ["Te", "2c", 0.25, 0.25, 0.6233]], "relaxed_in": "r²SCAN+rVV10", "starting_structure": "a calculated one from the Materials Project"}, "ground_state": {"method": "r²SCAN+rVV10", "program": "our DFT code", "energy_above_hull_meV_per_atom": 0, "band_gap_eV": 0.0, "band_gap_with_spin_orbit_eV": 0.0, "magnetic_order_without_4f_moments": "none"}, "notes_on_the_results": {"notes": ["The valence and conduction bands overlap, by at least 0.23 eV.", "With spin–orbit coupling a gap may open where bands touch or cross."]}, "run_times": {"this_property": ["Our DFT code, HSE06 single point with band energies (6 atoms, 72 k-points, bands at 11 k-points): 2.0 min on 16 vCPUs (AMD EPYC)."]}}